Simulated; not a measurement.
{"formula": "Rb3Li2VF8", "space_group": "P-3m1", "property": "orbital make-up of the electronic states", "method": {"name": "r²SCAN+U (U = 1 eV on V), with Löwdin's projections of the states", "program": "our DFT code", "known_error": "In our tests on eleven compounds of Cr to Ni, VASP's U, which acts on other orbitals than our DFT code's, gave the d states 1 to 9 points more of the valence edge, in one made the lowest empty state another band's, and moved the d states' centre up by up to 0.4 eV and the anion's p down by up to 0.6 in the five where those were compared, while another choice of orbitals often changes a share by 10 to 60% of itself."}, "notes": ["Our DFT code projects the states on free atoms' orbitals, made orthogonal by Löwdin's method, and our own script averages over energy, so counts and shares are approximate.", "A shell's centre is the mean energy of the middle 80% of its filled states, over all its element's atoms, and its marks are the means around their 10% and 90% points. Its count includes its share of the bonds, so a formally empty shell has one too.", "What a shell has below the lowest energy that is counted, as in the 2s bands of N, O and F, is left out, so its count can be short.", "Energies are from the valence-band top, and states are counted down to −12 eV, or −17 for Rb 4p. A shell may have gaps between its marks, so its centre is a mean and needn't be a level. Weight in a distant band can pull a mark far out, and the centre too.", "The U lowers the filled states of the shell that it acts on and raises the empty ones, so these figures depend on its size.", "The shares of the highest filled and the lowest empty state are means over any states that are degenerate with them. Those within 0.3 eV can differ, since a flatter band nearby can outweigh that state.", "The rest of the states lies in shells that aren't named, such as most elements' outer s, or in no orbital, as between the atoms. Most metals' empty p shells aren't projected on, so their neighbours' counts and shares take in part of that weight.", "These states are calculated without spin–orbit coupling, which would split Rb 4p.", "The remaining notes are on the crystal's structure and ground state.", "In our tests on five chlorides and bromides, the gap in r²SCAN with a U was up to 1.5 eV too narrow. We have tested no fluoride, whose gap may be several eV too narrow.", "r²SCAN+U can choose the wrong magnetic order, or give one to a crystal that really has none."], "caution": "The crystal's structure or ground state is in some doubt; see the notes after the results.", "structure": {"cell": {"a": 5.725, "c": 7.765}, "sites": [["Rb", "1a", 0, 0, 0], ["Rb", "2d", "1/3", "2/3", 0.2991], ["Li", "2d", "1/3", "2/3", 0.7441], ["V", "1b", 0, 0, 0.5], ["F", "2d", "1/3", "2/3", 0.9657], ["F", "6i", 0.1596, 0.8404, 0.6455]], "relaxed_in": "r²SCAN+U (U = 1 eV on V)", "starting_structure": "a calculated one from the Alexandria database"}, "values": {"filled_shells": {"Rb 4p": {"electrons_per_atom": 6.0, "centre_eV": -9.64, "lower_mark_eV": -9.9, "upper_mark_eV": -9.4}, "V 3d": {"electrons_per_atom": 2.9, "centre_eV": -2.4, "lower_mark_eV": -5.7, "upper_mark_eV": 0.0}, "F 2p": {"electrons_per_atom": 5.8, "centre_eV": -3.98, "lower_mark_eV": -5.6, "upper_mark_eV": -1.9}}, "shares_within_0.3_eV_of_the_valence_band_top_percent": {"V 3d": 80, "F 2p": 19, "the rest": 2}, "shares_within_0.3_eV_of_the_conduction_band_bottom_percent": {"V 3d": 88, "F 2p": 11, "the rest": 2}, "shares_of_the_highest_filled_state_percent": {"V 3d": 78, "F 2p": 20, "the rest": 1}, "shares_of_the_lowest_empty_state_percent": {"V 3d": 88, "F 2p": 10, "the rest": 2}, "other_spins_edge_below_the_valence_band_top_eV": 1.54, "other_spins_edge_above_the_conduction_band_bottom_eV": 1.25, "top_and_bottom_have_opposite_spins": false}, "ground_state": {"method": "r²SCAN+U", "program": "our DFT code", "energy_above_hull_meV_per_atom": 53, "magnetic_order": "ferromagnetic", "kind_of_order_is_decided_in_this_method": false}, "notes_on_the_results": {"notes": ["The highest energy at which Rb 4p holds most of the states is −9.37 eV, and the next band begins 3.10 eV above that.", "The remaining notes are on the crystal's structure and ground state.", "The magnetic order is undecided, since the lowest states are too close to rank with confidence.", "The gap depends on the order: in r²SCAN+U and on the same k-points, another state, with opposed spins and no net moment, has a gap that is 0.06 eV wider.", "The electrons with a U may settle in several states, and this is the lowest that a search found in this cell."]}, "run_times": {"this_property": ["Our DFT code, r²SCAN+U single point with density of states (14 atoms, 100 k-points, 847-point k-mesh for the density of states, spin-polarised): 54 s on 16 vCPUs (Intel Xeon)."]}}